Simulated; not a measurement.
{"formula": "ZnTiO3", "space_group": "Cmc2_1", "property": "elastic stiffness", "method": {"name": "r²SCAN, from the stresses under strains of about 1% with the atoms relaxed, at 0 K", "program": "dft", "known_error": "In our tests of r²SCAN on semiconductors and insulators without moments, the bulk modulus was typically 6% from the measured one (167 crystals), and the shear modulus 4%, mostly too high (57)."}, "notes": ["The constants are the independent ones, in Voigt's notation, with x along a and y in the plane of a and b.", "The first three moduli are a polycrystal's, as Hill's means of Reuss's and Voigt's bounds, and they give the sound speeds and the Debye temperature. The hydrostatic bulk modulus is a single crystal's, in the limit of zero pressure. The minimum conductivity is Cahill's estimate of what vibrations alone would carry in the same solid fully disordered, at high temperature, and isn't the crystal's.", "An elastically stable crystal can still have unstable vibrations.", "The remaining notes are on the crystal's structure and ground state.", "The gap in r²SCAN is typically 20 to 30% too narrow, by our tests."], "values": {"bulk_modulus_GPa": 167, "shear_modulus_GPa": 66.8, "young_modulus_GPa": 177, "poisson_ratio": 0.32, "elastically_stable": true, "elastic_constants_GPa": {"C11": 352, "C12": 96.9, "C13": 131, "C22": 221, "C23": 117, "C33": 273, "C44": 50.8, "C55": 71.9, "C66": 55.1}, "density_g_per_cm3": 5.08, "hydrostatic_bulk_modulus_GPa": 164, "bulk_modulus_bounds_GPa": [164, 171], "shear_modulus_bounds_GPa": [64.6, 69.0], "universal_anisotropy_index": 0.38, "bulk_over_shear_modulus": 2.51, "young_moduli_along_x_y_z_GPa": [279, 165, 191], "linear_compressibilities_along_x_y_z_per_TPa": [1.38, 3.01, 1.7], "longitudinal_sound_speed_km_per_s": 7.11, "transverse_sound_speed_km_per_s": 3.63, "mean_sound_speed_km_per_s": 4.06, "debye_temperature_K": 552, "minimum_lattice_thermal_conductivity_W_per_m_K": 1.7}, "measured": ["Measured on ZnTiO3 (R-3): density 5.16 g/cm³.", "Measured on ZnTiO3 (R-3): density 5.12 g/cm³ (298 K)."], "structure": {"cell": {"a": 3.02, "b": 13.706, "c": 5.093}, "sites": [["Zn", "4a", 0, 0.0455, 0], ["Ti", "4a", 0, 0.3268, 0.0194], ["O", "4a", 0, 0.0964, 0.3496], ["O", "4a", 0, 0.2448, 0.6625], ["O", "4a", 0, 0.4193, 0.2816]], "relaxed_in": "r²SCAN", "starting_structure": "a calculated one from the Alexandria database"}, "ground_state": {"method": "r²SCAN", "program": "dft", "energy_above_hull_meV_per_atom": 69, "magnetic_order": "none"}, "notes_on_the_results": {"notes": ["The remaining notes are on the crystal's structure and ground state.", "Another structure of this formula, one from the Materials Project in space group R-3, lies 61 meV per atom below the crystal."]}, "run_times": {"this_property": ["r²SCAN relaxation in a fixed cell for the elastic constants, 6 runs (10 atoms, 200 k-points): from 10 s (7 steps) to 19 s (8 steps) on 16 vCPUs (AMD EPYC), summing to 86 s.", "r²SCAN relaxation in a fixed cell for the elastic constants (10 atoms, 200 k-points, 5 steps): 13 s on 4 vCPUs (AMD EPYC).", "Together these used 24 vCPU-minutes."]}}